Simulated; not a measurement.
{"molecule": "Pd(allyl)(NH2)", "what": "How (allyl)(amido)palladium ionises, takes up an electron and breaks into ions, in the gas", "formula": "C3H7NPd", "ligands": {"allyl": "allyl", "NH2": "amido"}, "about": "Each species is calculated as one molecule in vacuum, in its lowest form found. Molecules are chosen to fill series, and some have never been made.", "series": ["The ions of Pd(NH2)X, in the gas", "The ions of Pd(allyl)X, in the gas", "Ions by the loss of X from Pd(NH2)X, in the gas", "Ions by the loss of allyl from Pd(allyl)X, in the gas", "Ions by the loss of NH2 from Pd(NH2)X, in the gas", "Ions by the loss of X from Pd(allyl)X, in the gas"], "method": {"program": "PySCF 2.15.1, with density fitting. Our own code converges most of its orbitals, by direct minimisation, moves the atoms, and does some of its sums in a faster order.", "structures": "Relaxed in ωB97X-D3(BJ) and def2-TZVP (def2-SVP on C and H past 12 atoms), with core potentials beyond Kr, and with diffuse s and p functions for an anion. Differences of its forces gave the harmonic vibrations. Hirshfeld's charges and spins rest on spherical, spin-restricted Hartree–Fock atoms in their ground configurations, with fractional fillings.", "search": "A neutral's shapes, conformers and spins were searched with the learned potential OrbMol-v2, and then with DFT. Each ion was relaxed in its likely spins, first in def2-SVP, from the neutral's structure, from forms that the potential proposed and, with up to 8 atoms, from stretched and bent ones. It's the lowest form that any start reached, even if its bonds changed. Other isomers weren't searched for, and may lie lower.", "energies": "Differences of single points on those structures, with all electrons and scalar relativity (X2C), in x2c-TZVPPall with diffuse s, p and d functions (on H, x2c-TZVPall with a diffuse s). Each electronic state is the lowest found in ωB97X-D3(BJ), and the other methods start from it. Open shells are unrestricted, and so is a singlet where that was found to lower it. The main method is ωB97M-V, whose VV10 term is added after convergence, and B2GP-PLYP is a double hybrid. Each species has the spin that is lowest in ωB97M-V, unless all three other functionals put another lower. PBE0, and r²SCAN more so, tend to spread a hole or an extra electron too widely, which makes such ions too stable. An anion counts only if it holds its electron, in ωB97M-V and at its own structure, since the energy of one that doesn't depends on the basis.", "CCSD(T)": "On BHandHLYP's determinant of the same state, in x2c-QZVPPall with diffuse s to f functions (on H, x2c-TZVPPall with diffuse s and p). The empty orbitals are cut to the natural ones with fillings over about 10⁻⁴, and MP2 adds the rest. The valence is correlated, with the outer core of groups 1 to 12 and the filled d shell of groups 13 and 14. It isn't extrapolated to a complete basis.", "shared_terms": "Every method's value includes the same spin–orbit shift, from two-component X2C with Boettger's screening, in a split-valence basis, with 30% exact and 70% non-collinear Slater exchange, whose spin part is scaled where a transition metal's spin would otherwise change. In tests that scaling itself lowered a state by up to 0.14 eV (2% of an ionisation energy), and which states had it isn't recorded. The shift can also miss much of a degenerate level's lowering, which matters most in small radicals of heavy metals. Adiabatic values and thresholds are for 0 K, with the same unscaled zero-point energies. Vertical ones have none. An affinity is positive where the anion lies below the neutral.", "neutrals_whose_search_was_refined_in_PBE0-D3(BJ)_in_dft": ["Pd(allyl)(NH2)", "allyl", "Pd(allyl)", "NH2"]}, "checks_against_measurements": ["On 24 measured vertical ionisation energies of transition metals' compounds (d⁰ and d¹⁰ halides and oxides, metallocenes and two carbonyls), ωB97M-V is off by a mean of 0.22 eV (2.3%), which passes the limit of 5% that was set beforehand, as do its trends. It had no case like this one, so this counts as unchecked.", "On 23 measured adiabatic ionisation energies of transition metals' compounds (small oxides, carbonyls, Cp compounds and three monofluorides), ωB97M-V is off by a mean of 0.22 eV (2.9%), which passes the limit of 5% that was set beforehand, as do its trends. It had no case like this one, so this counts as unchecked.", "On 36 measured adiabatic electron affinities of transition metals' compounds (mostly oxides and carbonyls, with only two halides), ωB97M-V is off by a mean of 0.20 eV (9.8%), which passes the limit of 12% that was set beforehand, as do its trends. It had no case like this one, so this counts as unchecked.", "On 14 measured vertical detachment energies (two thirds of them of metal halides' closed-shell anions), ωB97M-V is off by a mean of 0.13 eV (2.7%), but that is too few to judge. It gave no value for 1 more. Its mean signed error is -2.0%, and its largest is 0.22 eV. Its differences between related molecules are 17% off, and 5 of the 5 that are clearly not zero have the right sign. The other methods' mean errors are PBE0-D3(BJ) 11.1% on 14, r²SCAN-D4 15.0% on 14, B2GP-PLYP-D3(BJ) 5.4% on 14, CCSD(T) 1.2% on 14.", "On 16 measured thresholds of dissociative ionisation (of halomethanes, three hydrides and three carbonyls), ωB97M-V is off by a mean of 0.25 eV (2.1%), which passes the limit of 3% that was set beforehand, as do its trends. It had no case like this one, so this counts as unchecked.", "Vertical affinities and the other thresholds have no check of their own."], "check_of_the_search": "120 of these molecules, of up to 25 atoms, were drawn at random and calculated again from other starts, with twice the search. Of 63 main-group ones, 59 kept their ionisation energies and adiabatic affinity within 0.05 eV (about 0.5% of an ionisation energy), and in 1 a value changed by over 0.2 eV or only one search found the ion. Of 57 with a transition metal, 54 kept their ionisation energies and adiabatic affinity within 0.05 eV (about 0.5% of an ionisation energy), and in none a value changed by over 0.2 eV or only one search found the ion.", "check_in_a_second_code": "Psi4 1.11 repeated ωB97M-V's single points for 56 small molecules drawn at random, from its own first guess and with no search for the electronic state. Of 99 adiabatic ionisation energies and affinities, 88 agree within 0.02 eV (about 0.2% of an ionisation energy, or 1% of an affinity), and 9 differ by over 0.1 eV. In 8 of those Psi4's total energies are the higher, as they would be if it stopped in a higher state. The median difference is 0.3 meV. ", "doubts": ["Some of these results are doubtful; see the notes after them."], "ionisation": {"vertical_ionisation_energy": {"eV": {"ωB97M-V": 7.88, "PBE0-D3(BJ)": 7.83, "r²SCAN-D4": 7.85, "B2GP-PLYP-D3(BJ)": 8.04, "CCSD(T)": 7.99}, "agreement": "They agree on its sign, and span 0.21 eV (3% of ωB97M-V's).", "of_which_eV": {"spin–orbit": 0.0}}, "adiabatic_ionisation_energy": {"eV": {"ωB97M-V": 7.34, "PBE0-D3(BJ)": 7.34, "r²SCAN-D4": 7.39, "B2GP-PLYP-D3(BJ)": 7.5, "CCSD(T)": 7.53}, "agreement": "They agree on its sign, and span 0.19 eV (3% of ωB97M-V's).", "of_which_eV": {"zero-point": -0.02, "spin–orbit": 0.0}}, "the_ion's_relaxation_from_the_neutral's_structure_in_ωB97M-V_eV": -0.51, "the_orbital_that_is_emptied_in_ωB97M-V": {"percent_on": {"N 2p": 71, "C 2p": 15, "Pd 4d": 10}, "rms_radius_Å": 1.8, "without_that_electron_it_is_a": "doublet"}}, "attachment": {"vertical_electron_affinity": {"eV": {"ωB97M-V": 0.17, "PBE0-D3(BJ)": 0.13, "r²SCAN-D4": 0.14, "B2GP-PLYP-D3(BJ)": 0.04, "CCSD(T)": 0.11}, "agreement": "They leave its sign open, as one is within 0.05 eV of zero, and span 0.13 eV (76% of ωB97M-V's).", "of_which_eV": {"spin–orbit": 0.0}}, "adiabatic_electron_affinity": {"eV": {"ωB97M-V": 0.74, "PBE0-D3(BJ)": 0.63, "r²SCAN-D4": 0.59, "B2GP-PLYP-D3(BJ)": 0.46, "CCSD(T)": 0.6}, "agreement": "They agree on its sign, and span 0.28 eV (38% of ωB97M-V's).", "of_which_eV": {"zero-point": 0.13, "spin–orbit": 0.0}}, "anion's_vertical_detachment_energy": {"eV": {"ωB97M-V": 1.16, "PBE0-D3(BJ)": 1.04, "r²SCAN-D4": 0.95, "B2GP-PLYP-D3(BJ)": 0.86, "CCSD(T)": 1.01}, "agreement": "They agree on its sign, and span 0.30 eV (26% of ωB97M-V's).", "of_which_eV": {"spin–orbit": 0.0}}, "the_ion's_relaxation_from_the_neutral's_structure_in_ωB97M-V_eV": -0.43, "the_extra_electron's_orbital_in_the_relaxed_anion_in_ωB97M-V": {"percent_on": {"C 2p": 44, "Pd 4d": 35, "N 2p": 13, "beyond the free atoms' filled and partly filled shells": 4}, "rms_radius_Å": 2.1, "without_that_electron_it_is_a": "singlet"}}, "breaking": {"a_threshold_is": "The least energy that an electron has to bring, for two parts at rest in their lowest forms. An ion can appear later than that, since no barrier or rate of breaking is calculated, and attachment happens only at the molecule's resonances, which aren't calculated either. A negative threshold means that the step gives out energy. To break a bond into neutrals or an ion pair, an electron usually has to excite the molecule first, which can take several eV more than the energy given. Only the breaks that are listed were calculated, and another, such as one within a ligand or the loss of H2 or HX, may need less.", "breaks": [{"parts": [{"species": "Pd(NH2)", "name": "amidopalladium", "spins": {"Pd(NH2)": "doublet", "Pd(NH2)⁺": "triplet", "Pd(NH2)⁻": "singlet"}, "in_ωB97M-V_eV": {"adiabatic ionisation energy": 7.75, "adiabatic electron affinity": 1.01}}, {"species": "allyl", "name": "allyl radical", "spins": {"allyl": "doublet", "allyl⁺": "singlet", "allyl⁻": "singlet"}, "in_ωB97M-V_eV": {"adiabatic ionisation energy": 8.01, "adiabatic electron affinity": 0.49}}], "thresholds": [{"bond dissociation energy at 0 K": "Pd(allyl)(NH2) → Pd(NH2) + allyl", "eV": {"ωB97M-V": 2.5, "PBE0-D3(BJ)": 2.64, "r²SCAN-D4": 2.85, "B2GP-PLYP-D3(BJ)": 3.09, "CCSD(T)": 3.03}, "agreement": "They agree on its sign, and span 0.59 eV (24% of ωB97M-V's).", "of_which_eV": {"zero-point": -0.18, "spin–orbit": -0.02}}, {"dissociative ionisation": "e⁻ + Pd(allyl)(NH2) → Pd(NH2)⁺ + allyl + 2 e⁻", "eV": {"ωB97M-V": 10.26, "PBE0-D3(BJ)": 10.37, "r²SCAN-D4": 10.66, "B2GP-PLYP-D3(BJ)": 10.89, "CCSD(T)": 10.87}, "agreement": "They agree on its sign, and span 0.63 eV (6% of ωB97M-V's).", "of_which_eV": {"zero-point": -0.19, "spin–orbit": -0.01}, "dissociation_energy_of_Pd(allyl)(NH2)⁺_into_these_in_ωB97M-V_eV": 2.91}, {"dissociative ionisation": "e⁻ + Pd(allyl)(NH2) → Pd(NH2) + allyl⁺ + 2 e⁻", "eV": {"ωB97M-V": 10.52, "PBE0-D3(BJ)": 10.83, "r²SCAN-D4": 11.16, "B2GP-PLYP-D3(BJ)": 11.06, "CCSD(T)": 11.12}, "agreement": "They agree on its sign, and span 0.64 eV (6% of ωB97M-V's).", "of_which_eV": {"zero-point": -0.12, "spin–orbit": -0.02}, "dissociation_energy_of_Pd(allyl)(NH2)⁺_into_these_in_ωB97M-V_eV": 3.17}, {"dissociative attachment": "e⁻ + Pd(allyl)(NH2) → Pd(NH2)⁻ + allyl", "eV": {"ωB97M-V": 1.49, "PBE0-D3(BJ)": 1.55, "r²SCAN-D4": 1.61, "B2GP-PLYP-D3(BJ)": 1.67, "CCSD(T)": 1.66}, "agreement": "They agree on its sign, and span 0.18 eV (12% of ωB97M-V's).", "of_which_eV": {"zero-point": -0.19, "spin–orbit": 0.0}, "dissociation_energy_of_Pd(allyl)(NH2)⁻_into_these_in_ωB97M-V_eV": 2.23}, {"dissociative attachment": "e⁻ + Pd(allyl)(NH2) → Pd(NH2) + allyl⁻", "eV": {"ωB97M-V": 2.02, "PBE0-D3(BJ)": 2.24, "r²SCAN-D4": 2.51, "B2GP-PLYP-D3(BJ)": 2.62, "CCSD(T)": 2.56}, "agreement": "They agree on its sign, and span 0.60 eV (30% of ωB97M-V's).", "of_which_eV": {"zero-point": -0.26, "spin–orbit": -0.02}, "dissociation_energy_of_Pd(allyl)(NH2)⁻_into_these_in_ωB97M-V_eV": 2.76}, {"ion pair": "e⁻ + Pd(allyl)(NH2) → Pd(NH2)⁻ + allyl⁺ + e⁻", "eV": {"ωB97M-V": 9.5, "PBE0-D3(BJ)": 9.74, "r²SCAN-D4": 9.91, "B2GP-PLYP-D3(BJ)": 9.64, "CCSD(T)": 9.75}, "agreement": "They agree on its sign, and span 0.41 eV (4% of ωB97M-V's).", "of_which_eV": {"zero-point": -0.13, "spin–orbit": 0.0}}]}, {"parts": [{"species": "Pd(allyl)", "name": "(allyl)palladium", "spins": {"Pd(allyl)": "doublet", "Pd(allyl)⁺": "singlet", "Pd(allyl)⁻": "singlet"}, "in_ωB97M-V_eV": {"adiabatic ionisation energy": 6.33, "adiabatic electron affinity, to Pd(allyl)⁻ (rearranged)": 0.8}, "notes": ["Pd(allyl)⁻ has 1 stretched or broken Pd–C bond (3.87 Å).", "In the search's def2-SVP, the lowest form with the neutral's bonds is a singlet 0.5 eV higher, which may not be a minimum."]}, {"species": "NH2", "name": "amino radical", "spins": {"NH2": "doublet", "NH2⁺": "triplet", "NH2⁻": "singlet"}, "in_ωB97M-V_eV": {"adiabatic ionisation energy": 11.11, "adiabatic electron affinity": 0.67}}], "thresholds": [{"bond dissociation energy at 0 K": "Pd(allyl)(NH2) → Pd(allyl) + NH2", "eV": {"ωB97M-V": 2.73, "PBE0-D3(BJ)": 2.84, "r²SCAN-D4": 3.04, "B2GP-PLYP-D3(BJ)": 3.04, "CCSD(T)": 3.13}, "agreement": "They agree on its sign, and span 0.40 eV (15% of ωB97M-V's).", "of_which_eV": {"zero-point": -0.24, "spin–orbit": 0.01}}, {"dissociative ionisation": "e⁻ + Pd(allyl)(NH2) → Pd(allyl)⁺ + NH2 + 2 e⁻", "eV": {"ωB97M-V": 9.06, "PBE0-D3(BJ)": 9.2, "r²SCAN-D4": 9.4, "B2GP-PLYP-D3(BJ)": 9.27, "CCSD(T)": 9.36}, "agreement": "They agree on its sign, and span 0.34 eV (4% of ωB97M-V's).", "of_which_eV": {"zero-point": -0.17, "spin–orbit": 0.01}, "dissociation_energy_of_Pd(allyl)(NH2)⁺_into_these_in_ωB97M-V_eV": 1.72}, {"dissociative ionisation": "e⁻ + Pd(allyl)(NH2) → Pd(allyl) + NH2⁺ + 2 e⁻", "eV": {"ωB97M-V": 13.84, "PBE0-D3(BJ)": 13.94, "r²SCAN-D4": 14.13, "B2GP-PLYP-D3(BJ)": 14.13, "CCSD(T)": 14.26}, "agreement": "They agree on its sign, and span 0.42 eV (3% of ωB97M-V's).", "of_which_eV": {"zero-point": -0.31, "spin–orbit": 0.01}, "dissociation_energy_of_Pd(allyl)(NH2)⁺_into_these_in_ωB97M-V_eV": 6.5}, {"dissociative attachment": "e⁻ + Pd(allyl)(NH2) → Pd(allyl)⁻ (rearranged) + NH2", "eV": {"ωB97M-V": 1.94, "PBE0-D3(BJ)": 1.94, "r²SCAN-D4": 2.06, "B2GP-PLYP-D3(BJ)": 1.99, "CCSD(T)": 2.04}, "agreement": "They agree on its sign, and span 0.12 eV (6% of ωB97M-V's).", "of_which_eV": {"zero-point": -0.27, "spin–orbit": 0.01}, "dissociation_energy_of_Pd(allyl)(NH2)⁻_into_these_in_ωB97M-V_eV": 2.67}, {"dissociative attachment": "e⁻ + Pd(allyl)(NH2) → Pd(allyl) + NH2⁻", "eV": {"ωB97M-V": 2.06, "PBE0-D3(BJ)": 2.3, "r²SCAN-D4": 2.51, "B2GP-PLYP-D3(BJ)": 2.4, "CCSD(T)": 2.41}, "agreement": "They agree on its sign, and span 0.45 eV (22% of ωB97M-V's).", "of_which_eV": {"zero-point": -0.25, "spin–orbit": 0.01}, "dissociation_energy_of_Pd(allyl)(NH2)⁻_into_these_in_ωB97M-V_eV": 2.8}, {"ion pair": "e⁻ + Pd(allyl)(NH2) → Pd(allyl)⁺ + NH2⁻ + e⁻", "eV": {"ωB97M-V": 8.39, "PBE0-D3(BJ)": 8.66, "r²SCAN-D4": 8.87, "B2GP-PLYP-D3(BJ)": 8.62, "CCSD(T)": 8.64}, "agreement": "They agree on its sign, and span 0.48 eV (6% of ωB97M-V's).", "of_which_eV": {"zero-point": -0.18, "spin–orbit": 0.01}}]}], "notes": ["In ωB97M-V the lowest dissociative ionisation here is e⁻ + Pd(allyl)(NH2) → Pd(allyl)⁺ + NH2 + 2 e⁻, at 9.06 eV. It's the lowest in the other methods too.", "In ωB97M-V the lowest dissociative attachment here is e⁻ + Pd(allyl)(NH2) → Pd(NH2)⁻ + allyl, at 1.49 eV. It's the lowest in the other methods too."]}, "structures": [{"species": "Pd(allyl)(NH2)", "spin": "singlet", "in_ωB97X-D3(BJ)": {"parts": [{"part": "Pd", "count": 1, "Hirshfeld_charge_e": 0.53}, {"part": "allyl", "count": 1, "distances_Å": {"Pd–C": [2.065, 2.105, 2.167]}, "Hirshfeld_charge_e": -0.2}, {"part": "NH2", "count": 1, "distances_Å": {"Pd–N": 1.929}, "Hirshfeld_charge_e": -0.33}], "angles_degrees": {"N–Pd–allyl": [163]}, "zero_point_energy_eV": 2.639, "atoms_Å": "Pd 0.000 0.000 0.000; C 0.387 1.925 0.640; C -0.055 1.980 -0.712; C 0.644 1.235 -1.660; H -0.251 2.324 1.419; H 1.451 1.934 0.862; H -1.058 2.332 -0.934; H 1.719 1.102 -1.580; H 0.216 1.079 -2.643; N -0.239 -1.558 1.112; H -1.147 -1.841 1.456; H 0.463 -1.930 1.737"}}, {"species": "Pd(allyl)(NH2)⁺", "spin": "doublet", "⟨S²⟩_in_ωB97M-V": 0.76, "spins_relaxed": ["doublet", "quartet"], "starts_relaxed": {"by the learned potential": 30, "by DFT": 3}, "in_ωB97X-D3(BJ)": {"parts": [{"part": "Pd", "count": 1, "Hirshfeld_charge_e": 0.65, "Hirshfeld_spin": 0.17}, {"part": "allyl", "count": 1, "distances_Å": {"Pd–C": [2.086, 2.152, 2.176]}, "Hirshfeld_charge_e": 0.19, "Hirshfeld_spin": -0.02}, {"part": "NH2", "count": 1, "distances_Å": {"Pd–N": 2.015}, "Hirshfeld_charge_e": 0.16, "Hirshfeld_spin": 0.84}], "angles_degrees": {"N–Pd–allyl": [141]}, "zero_point_energy_eV": 2.615, "atoms_Å": "Pd 0.000 0.000 0.000; C 0.270 1.869 0.885; C -0.132 2.098 -0.459; C 0.651 1.499 -1.437; H -0.413 2.098 1.696; H 1.326 1.864 1.140; H -1.132 2.455 -0.684; H 1.720 1.369 -1.290; H 0.285 1.419 -2.456; N -0.286 -1.278 1.531; H -1.073 -1.271 2.178; H 0.344 -2.038 1.787"}}, {"species": "Pd(allyl)(NH2)⁻", "spin": "doublet", "⟨S²⟩_in_ωB97M-V": 0.76, "starts_relaxed": {"by the learned potential": 26, "by DFT": 2}, "in_ωB97X-D3(BJ)": {"parts": [{"part": "Pd", "count": 1, "Hirshfeld_charge_e": 0.33, "Hirshfeld_spin": 0.57}, {"part": "allyl", "count": 1, "distances_Å": {"Pd–C": [2.122, 2.209, 2.39]}, "Hirshfeld_charge_e": -0.75, "Hirshfeld_spin": 0.33}, {"part": "NH2", "count": 1, "distances_Å": {"Pd–N": 2.045}, "Hirshfeld_charge_e": -0.58, "Hirshfeld_spin": 0.1}], "angles_degrees": {"N–Pd–allyl": [164]}, "zero_point_energy_eV": 2.507, "atoms_Å": "Pd 0.000 0.000 0.000; C 0.411 2.258 0.666; C -0.050 2.023 -0.640; C 0.653 1.321 -1.645; H -0.239 2.732 1.392; H 1.468 2.206 0.906; H -1.079 2.309 -0.858; H 1.739 1.276 -1.623; H 0.200 1.222 -2.627; N -0.228 -1.721 1.081; H -1.179 -1.959 1.344; H 0.327 -1.820 1.924"}}], "notes_on_the_results": {"doubts": ["ωB97M-V is 0.61 eV from CCSD(T) for e⁻ + Pd(allyl)(NH2) → Pd(NH2)⁺ + allyl + 2 e⁻ (and over 0.35 eV for 5 more thresholds), so the main value is unsure.", "CCSD(T) is unsure, since its triples move it by 0.74 eV for e⁻ + Pd(allyl)(NH2) → Pd(NH2)⁺ + allyl + 2 e⁻."]}, "run_times": ["ωB97X-D3(BJ) relaxations of a neutral species, with its vibrations, and its single points in four functionals and with spin–orbit coupling, and its ions at that structure, its Hartree–Fock orbitals and its dipole in small fields, in PySCF (12 atoms): 924 s on 8 vCPUs (Intel Xeon).", "CCSD(T) in a quadruple-zeta basis, in PySCF, 12 runs (9 to 12 atoms): 86 to 3,178 s each on 16 vCPUs (AMD EPYC, Intel Xeon).", "search over the ions' shapes, conformers and spins, with the learned potential OrbMol-v2, 5 runs (3 to 12 atoms): 16 to 51 s each on 4 vCPUs (AMD EPYC).", "ωB97X-D3(BJ) relaxations of a cation, with its vibrations, and its single points in four functionals and with spin–orbit coupling, in PySCF (12 atoms): 693 s on 8 vCPUs (AMD EPYC).", "ωB97X-D3(BJ) relaxations of an anion, with its vibrations, and its single points in four functionals and with spin–orbit coupling, in PySCF (12 atoms): 892 s on 8 vCPUs (Intel Xeon).", "search over shapes, conformers and spins, with the learned potential OrbMol-v2 (4 atoms): 14 s on 4 vCPUs (AMD EPYC).", "ωB97X-D3(BJ) relaxations of a neutral species, with its vibrations, and its single points in four functionals and with spin–orbit coupling, and its ions at that structure, its Hartree–Fock orbitals and its dipole in small fields, in PySCF, 4 runs (3 to 9 atoms): 36 to 984 s each on 4 vCPUs (AMD EPYC).", "CCSD(T) in a quadruple-zeta basis, in PySCF, 3 runs (4 atoms): 115 to 230 s each on 8 vCPUs (AMD EPYC).", "ωB97X-D3(BJ) relaxations of a cation, with its vibrations, and its single points in four functionals and with spin–orbit coupling, in PySCF, 4 runs (3 to 9 atoms): 22 to 402 s each on 4 vCPUs (AMD EPYC).", "ωB97X-D3(BJ) relaxations of an anion, with its vibrations, and its single points in four functionals and with spin–orbit coupling, in PySCF, 4 runs (3 to 9 atoms): 26 to 1,003 s each on 4 vCPUs (AMD EPYC, Intel Xeon).", "CCSD(T) in a quadruple-zeta basis, in PySCF, 6 runs (3 to 8 atoms): 9 to 119 s each on 4 vCPUs (AMD EPYC)."]}